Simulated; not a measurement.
{"material": "amorphous Si₁O₀.₄₄N₁.₀₄ on GaP", "family": "amorphous insulators on silicon, germanium and other cubic channels", "design": {"channel": "GaP", "host": "Si", "guest": null, "share": 0.4, "nitrogen": 0.7}, "what": "one periodic stack of amorphous Si₁O₀.₄₄N₁.₀₄ and GaP(001), with two interfaces", "formula": "Ga48N70O29P40Si61", "method": "A stack is periodic, with two abrupt interfaces on GaP(001), and has no native oxide, interlayer, hydrogen or fixed charge. Both of the channel's faces end in Ga. The insulator has just enough extra anions to take the electrons of the faces' cut bonds. The insulator was melted and quenched between the faces by the learned potential PET-MAD, with every mass set to 25 u, under restraints that keep the channel whole, its back bonds free of anions, the anions apart and the film unpolarised. Then r²SCAN relaxed it for up to about eight steps at one k-point, with the channel's inner planes held, and lined up the two sides by the potentials at their atoms. The insulator's edges are medians over 5 cells of the glass alone, which PET-MAD quenched and r²SCAN relaxed. They are from PBE0 with 1/ε∞ of exact exchange, in one snapshot of PET-MAD's zero-point and 300 K vibrations. The channel's edges are HSE06's at r²SCAN's lattice, with the valence edge raised as spin–orbit coupling raises r²SCAN's. The code is our DFT code, but for the channel's lattice and spin–orbit shift and the glass's ε∞, which are VASP's.", "check_against_measurements": {"summary": "This method failed its check, against internal photoemission from one group on 12 channels and photoemission from seven groups on silicon. Between channels, a change in the insulator's conduction edge over the channel's valence edge was 0.68 eV off (root mean square), where 0.5 was allowed and predicting no change gives 0.70. A change of insulator was 0.69 eV off for electrons, against 0.64, and 0.87 for holes, against 0.92. Without silica, both were about twice as far off as predicting no change. Against internal photoemission, the conduction edges of insulators other than silica lay 0.5 eV too low on silicon, on average, and 0.5 eV too high on germanium. Barriers for holes were 0.7 eV too high on average, and Al₂O₃'s and HfO₂'s on silicon 0.9 to 2.3 eV too high. Nine of the alloy channels weren't compared, SiGe among them. The channel's gap, which the barrier for electrons subtracts, is unchecked, as are the density, the permittivity and the bonds.", "properties": {}}, "caveats": ["The potential feels no long-range field, and it sets where the ions near the interface end up, and so the interface's dipole. Melting eight pairs again in r²SCAN moved their mean barriers by up to 0.7 eV, and the standard errors leave that out.", "A stack has a gap if r²SCAN gives it over 0.3 eV at its one k-point. The others are averaged in, and the mean is unsound if they are the majority.", "By our own rule, a cell is partly crystallised if its cations' strongest Bragg peak is over half a perfect crystal's. Glassy ones have 0.15 to 0.4 of it, and some lie between.", "The hybrid's gaps of these glasses can miss those of real films by about 2 eV either way. Silica's is 9.9 eV against a measured 8.9 (Afanas'ev and Stesmans, 2000)."], "this_stack": {"electron_barrier_ev": 2.333, "hole_barrier_ev": 1.218, "r2scan_gap_at_one_k_point_ev": 0.074}, "mean_of_all_stacks": {"electron_barrier_ev": 2.337, "hole_barrier_ev": 1.214, "percent_with_a_gap": 70.0}, "partly_crystallised": false, "strongest_bragg_peak_of_the_cations": 0.191, "mean_atom_of_the_channel_faces": {"bonds_to_insulator_anions": 1.625, "bonds_to_insulator_cations": 0.25, "bonds_along_the_face": 0.0, "share_with_under_four_bonds": 0.312}, "largest_force_left_ev_angstrom": 0.086, "quench_ps": 13.8, "structure_from_learned_potential": {"lattice_angstrom": [[10.9, 0.0, 0.0], [0.0, 10.9, 0.0], [0.0, 0.0, 32.257]], "sites_fractional": [["Ga", 0.0531, 0.0519, 0.4166], ["Ga", 0.2559, 0.2648, 0.4163], ["Ga", 0.0368, 0.5418, 0.4173], ["Ga", 0.2628, 0.7379, 0.4323], ["Ga", 0.4153, 0.9883, 0.4236], ["Ga", 0.7407, 0.2274, 0.434], ["Ga", 0.479, 0.4741, 0.4257], ["Ga", 0.7229, 0.7624, 0.4213], ["P", 0.1201, 0.3867, 0.3773], ["P", 0.3658, 0.13, 0.3724], ["P", 0.1372, 0.8751, 0.3849], ["P", 0.3756, 0.6206, 0.3819], ["P", 0.6326, 0.3702, 0.3858], ["P", 0.8742, 0.1256, 0.3845], ["P", 0.6086, 0.8896, 0.3803], ["P", 0.8668, 0.6355, 0.3844], ["Ga", 0.9945, 0.2522, 0.3389], ["Ga", 0.2465, 0.9962, 0.3356], ["Ga", 0.0015, 0.7571, 0.3406], ["Ga", 0.2542, 0.5046, 0.3372], ["Ga", 0.5098, 0.2532, 0.3391], ["Ga", 0.7496, 0.9987, 0.3395], ["Ga", 0.4993, 0.7491, 0.3395], ["Ga", 0.7475, 0.4985, 0.3408], ["P", 0.125, 0.125, 0.2957], ["P", 0.375, 0.375, 0.2957], ["P", 0.125, 0.625, 0.2957], ["P", 0.375, 0.875, 0.2957], ["P", 0.625, 0.125, 0.2957], ["P", 0.875, 0.375, 0.2957], ["P", 0.625, 0.625, 0.2957], ["P", 0.875, 0.875, 0.2957], ["Ga", 0.0, 0.0, 0.2534], ["Ga", 0.25, 0.25, 0.2534], ["Ga", 0.0, 0.5, 0.2534], ["Ga", 0.25, 0.75, 0.2534], ["Ga", 0.5, 0.0, 0.2534], ["Ga", 0.75, 0.25, 0.2534], ["Ga", 0.5, 0.5, 0.2534], ["Ga", 0.75, 0.75, 0.2534], ["P", 0.125, 0.375, 0.2112], ["P", 0.375, 0.125, 0.2112], ["P", 0.125, 0.875, 0.2112], ["P", 0.375, 0.625, 0.2112], ["P", 0.625, 0.375, 0.2112], ["P", 0.875, 0.125, 0.2112], ["P", 0.625, 0.875, 0.2112], ["P", 0.875, 0.625, 0.2112], ["Ga", 0.0, 0.25, 0.169], ["Ga", 0.25, 0.0, 0.169], ["Ga", 0.0, 0.75, 0.169], ["Ga", 0.25, 0.5, 0.169], ["Ga", 0.5, 0.25, 0.169], ["Ga", 0.75, 0.0, 0.169], ["Ga", 0.5, 0.75, 0.169], ["Ga", 0.75, 0.5, 0.169], ["P", 0.125, 0.125, 0.1267], ["P", 0.375, 0.375, 0.1267], ["P", 0.125, 0.625, 0.1267], ["P", 0.375, 0.875, 0.1267], ["P", 0.625, 0.125, 0.1267], ["P", 0.875, 0.375, 0.1267], ["P", 0.625, 0.625, 0.1267], ["P", 0.875, 0.875, 0.1267], ["Ga", 0.0082, 0.9906, 0.0851], ["Ga", 0.2581, 0.247, 0.0852], ["Ga", 0.0039, 0.4939, 0.0847], ["Ga", 0.2553, 0.7459, 0.0827], ["Ga", 0.5048, 0.9978, 0.087], ["Ga", 0.7616, 0.2485, 0.0817], ["Ga", 0.5023, 0.4957, 0.0817], ["Ga", 0.7559, 0.7478, 0.0867], ["P", 0.1385, 0.3738, 0.0424], ["P", 0.396, 0.1327, 0.0452], ["P", 0.1327, 0.8721, 0.0373], ["P", 0.3877, 0.6299, 0.0364], ["P", 0.6354, 0.3775, 0.0363], ["P", 0.9031, 0.1207, 0.0425], ["P", 0.6382, 0.8795, 0.0477], ["P", 0.8841, 0.6271, 0.0443], ["Ga", 0.0476, 0.2312, 0.9978], ["Ga", 0.3021, 0.9797, 0.0094], ["Ga", 0.0152, 0.7276, 0.9966], ["Ga", 0.2289, 0.5269, 0.0019], ["Ga", 0.5359, 0.2267, 0.9939], ["Ga", 0.7537, 0.0139, 0.0066], ["Ga", 0.5237, 0.7721, 0.9988], ["Ga", 0.7273, 0.5488, 0.003], ["Si", 0.5449, 0.0683, 0.7143], ["N", 0.4869, 0.6772, 0.7731], ["Si", 0.087, 0.1383, 0.9148], ["Si", 0.655, 0.3311, 0.8698], ["N", 0.7899, 0.0069, 0.882], ["Si", 0.623, 0.1843, 0.79], ["O", 0.0583, 0.1855, 0.6707], ["N", 0.7619, 0.8954, 0.5509], ["Si", 0.5149, 0.121, 0.4854], ["N", 0.6408, 0.6305, 0.6953], ["Si", 0.9855, 0.1897, 0.7135], ["N", 0.2809, 0.3049, 0.6913], ["N", 0.6595, 0.1505, 0.5565], ["N", 0.5104, 0.9431, 0.6809], ["O", 0.7034, 0.4439, 0.8416], ["O", 0.5669, 0.5274, 0.559], ["Si", 0.0386, 0.189, 0.6198], ["Si", 0.6406, 0.9946, 0.5506], ["N", 0.1063, 0.9094, 0.802], ["Si", 0.4299, 0.9598, 0.9296], ["N", 0.0722, 0.0428, 0.6011], ["N", 0.6244, 0.8677, 0.8178], ["N", 0.2789, 0.6241, 0.5932], ["Si", 0.2369, 0.8425, 0.7763], ["Si", 0.7801, 0.7989, 0.5932], ["N", 0.7082, 0.8337, 0.6411], ["N", 0.2693, 0.3507, 0.8987], ["N", 0.433, 0.2032, 0.6302], ["Si", 0.8964, 0.3722, 0.5149], ["Si", 0.0279, 0.6282, 0.4969], ["Si", 0.7201, 0.2872, 0.7188], ["O", 0.611, 0.1209, 0.4461], ["Si", 0.0089, 0.3319, 0.7933], ["N", 0.6616, 0.6797, 0.9718], ["N", 0.8421, 0.9741, 0.7988], ["Si", 0.5538, 0.8724, 0.6355], ["Si", 0.3518, 0.5735, 0.7833], ["N", 0.9236, 0.7214, 0.9422], ["Si", 0.4784, 0.807, 0.8075], ["N", 0.7065, 0.8059, 0.7395], ["N", 0.1099, 0.6106, 0.5411], ["Si", 0.7663, 0.7534, 0.9414], ["N", 0.3963, 0.0651, 0.7283], ["Si", 0.3487, 0.453, 0.6955], ["N", 0.5695, 0.9563, 0.9036], ["O", 0.4793, 0.7252, 0.522], ["N", 0.1789, 0.257, 0.6071], ["N", 0.7989, 0.2711, 0.4874], ["O", 0.347, 0.847, 0.9132], ["Si", 0.1683, 0.3203, 0.5569], ["O", 0.7252, 0.7635, 0.8914], ["N", 0.3595, 0.3673, 0.4464], ["Si", 0.333, 0.7302, 0.8828], ["N", 0.3708, 0.0962, 0.4686], ["N", 0.9069, 0.4341, 0.7967], ["N", 0.1484, 0.8426, 0.5812], ["N", 0.3521, 0.6067, 0.679], ["Si", 0.2785, 0.2047, 0.6472], ["O", 0.9951, 0.876, 0.8787], ["O", 0.8996, 0.2775, 0.9745], ["N", 0.2332, 0.8863, 0.7266], ["N", 0.1256, 0.3318, 0.8299], ["Si", 0.534, 0.2905, 0.6601], ["Si", 0.165, 0.9273, 0.6288], ["O", 0.9858, 0.0436, 0.9343], ["Si", 0.5085, 0.597, 0.6655], ["Si", 0.2259, 0.1225, 0.4885], ["Si", 0.9794, 0.7477, 0.6503], ["N", 0.1541, 0.0689, 0.8697], ["N", 0.2438, 0.1672, 0.7846], ["Si", 0.4935, 0.5757, 0.5177], ["Si", 0.906, 0.9351, 0.9134], ["N", 0.547, 0.9753, 0.509], ["O", 0.3804, 0.1012, 0.923], ["N", 0.6573, 0.2528, 0.63], ["Si", 0.8869, 0.3331, 0.9288], ["O", 0.7154, 0.567, 0.7725], ["Si", 0.5704, 0.147, 0.6025], ["Si", 0.9906, 0.0068, 0.7834], ["N", 0.2612, 0.253, 0.5193], ["N", 0.6782, 0.7806, 0.4762], ["N", 0.3627, 0.4898, 0.5214], ["Si", 0.3394, 0.7013, 0.6347], ["Si", 0.6291, 0.6637, 0.7502], ["Si", 0.7808, 0.7683, 0.5163], ["O", 0.4478, 0.7428, 0.8514], ["Si", 0.121, 0.3813, 0.8806], ["O", 0.8895, 0.4834, 0.9363], ["N", 0.1483, 0.0089, 0.5113], ["O", 0.921, 0.7382, 0.4992], ["N", 0.0681, 0.2958, 0.7452], ["Si", 0.6802, 0.2807, 0.5252], ["N", 0.4979, 0.719, 0.6307], ["Si", 0.6855, 0.03, 0.9291], ["Si", 0.5203, 0.8296, 0.4877], ["N", 0.6444, 0.0536, 0.7568], ["Si", 0.7377, 0.7665, 0.688], ["N", 0.2332, 0.0486, 0.6665], ["N", 0.9812, 0.1452, 0.814], ["Si", 0.7112, 0.5317, 0.5711], ["Si", 0.8281, 0.0955, 0.8352], ["Si", 0.1198, 0.966, 0.7027], ["Si", 0.7686, 0.5458, 0.6702], ["Si", 0.3789, 0.3439, 0.4982], ["Si", 0.665, 0.8836, 0.8687], ["Si", 0.005, 0.5813, 0.9316], ["N", 0.6536, 0.1165, 0.9703], ["O", 0.948, 0.4958, 0.4875], ["O", 0.0228, 0.3215, 0.5376], ["N", 0.4365, 0.9166, 0.9805], ["N", 0.4075, 0.832, 0.4501], ["Si", 0.3731, 0.0748, 0.7792], ["Si", 0.1453, 0.1729, 0.8269], ["Si", 0.7583, 0.4397, 0.7952], ["N", 0.7008, 0.1882, 0.8368], ["Si", 0.1373, 0.6906, 0.5851], ["O", 0.9193, 0.7976, 0.6073], ["Si", 0.3884, 0.4498, 0.8765], ["N", 0.0534, 0.8757, 0.6666], ["Si", 0.3474, 0.9489, 0.6905], ["N", 0.4944, 0.4382, 0.6709], ["N", 0.8349, 0.194, 0.7002], ["N", 0.1762, 0.1735, 0.9573], ["Si", 0.1058, 0.9712, 0.5565], ["N", 0.3671, 0.9175, 0.7976], ["N", 0.1106, 0.6014, 0.9705], ["N", 0.299, 0.8487, 0.6454], ["N", 0.7619, 0.6741, 0.5593], ["N", 0.9066, 0.256, 0.6122], ["N", 0.8657, 0.6743, 0.6795], ["O", 0.0723, 0.6484, 0.6299], ["N", 0.7877, 0.9149, 0.9523], ["N", 0.1215, 0.6442, 0.4542], ["N", 0.5809, 0.2184, 0.7043], ["O", 0.727, 0.5378, 0.6219], ["O", 0.0745, 0.5227, 0.8905], ["N", 0.5136, 0.3654, 0.8833], ["Si", 0.71, 0.9237, 0.7755], ["N", 0.0203, 0.0432, 0.7338], ["N", 0.5251, 0.272, 0.5071], ["O", 0.2029, 0.7809, 0.8628], ["Si", 0.2302, 0.3016, 0.7442], ["O", 0.7559, 0.3028, 0.9073], ["N", 0.6859, 0.3179, 0.7687], ["Si", 0.8054, 0.2726, 0.6485], ["N", 0.7679, 0.4056, 0.5466], ["O", 0.5522, 0.5417, 0.473], ["Si", 0.1239, 0.9073, 0.8553], ["O", 0.4043, 0.3018, 0.9685], ["N", 0.1407, 0.1651, 0.4455], ["O", 0.4785, 0.1625, 0.8013], ["O", 0.3485, 0.59, 0.9001], ["Si", 0.314, 0.236, 0.9358], ["O", 0.2537, 0.692, 0.7838], ["N", 0.7717, 0.4007, 0.685], ["O", 0.3621, 0.5026, 0.8279], ["N", 0.0155, 0.2787, 0.9024], ["N", 0.5609, 0.9862, 0.5982], ["Si", 0.2445, 0.5185, 0.5543], ["N", 0.3137, 0.4518, 0.749]]}, "structure_after_r2scan": {"lattice_angstrom": [[10.9, 0.0, 0.0], [0.0, 10.9, 0.0], [0.0, 0.0, 32.257]], "sites_fractional": [["Ga", 0.0471, 0.0476, 0.4164], ["Ga", 0.2498, 0.2649, 0.4144], ["Ga", 0.0287, 0.5396, 0.4186], ["Ga", 0.2562, 0.7397, 0.4324], ["Ga", 0.4244, 0.9898, 0.4225], ["Ga", 0.7314, 0.2244, 0.4338], ["Ga", 0.4764, 0.4722, 0.4256], ["Ga", 0.717, 0.7605, 0.4215], ["P", 0.115, 0.3887, 0.3769], ["P", 0.3648, 0.1299, 0.3723], ["P", 0.133, 0.8741, 0.3845], ["P", 0.3717, 0.6192, 0.3826], ["P", 0.6288, 0.3685, 0.3855], ["P", 0.8693, 0.1244, 0.3846], ["P", 0.6057, 0.8884, 0.3794], ["P", 0.8624, 0.6349, 0.3845], ["Ga", 0.9927, 0.2494, 0.339], ["Ga", 0.2449, 0.9946, 0.3359], ["Ga", 0.999, 0.7548, 0.3404], ["Ga", 0.2528, 0.5038, 0.3371], ["Ga", 0.5074, 0.2529, 0.3384], ["Ga", 0.7481, 0.9979, 0.3391], ["Ga", 0.4964, 0.7462, 0.3393], ["Ga", 0.7462, 0.4977, 0.3406], ["P", 0.125, 0.125, 0.2957], ["P", 0.375, 0.375, 0.2957], ["P", 0.125, 0.625, 0.2957], ["P", 0.375, 0.875, 0.2957], ["P", 0.625, 0.125, 0.2957], ["P", 0.875, 0.375, 0.2957], ["P", 0.625, 0.625, 0.2957], ["P", 0.875, 0.875, 0.2957], ["Ga", 0.0, 0.0, 0.2534], ["Ga", 0.25, 0.25, 0.2534], ["Ga", 0.0, 0.5, 0.2534], ["Ga", 0.25, 0.75, 0.2534], ["Ga", 0.5, 0.0, 0.2534], ["Ga", 0.75, 0.25, 0.2534], ["Ga", 0.5, 0.5, 0.2534], ["Ga", 0.75, 0.75, 0.2534], ["P", 0.125, 0.375, 0.2112], ["P", 0.375, 0.125, 0.2112], ["P", 0.125, 0.875, 0.2112], ["P", 0.375, 0.625, 0.2112], ["P", 0.625, 0.375, 0.2112], ["P", 0.875, 0.125, 0.2112], ["P", 0.625, 0.875, 0.2112], ["P", 0.875, 0.625, 0.2112], ["Ga", 0.0, 0.25, 0.169], ["Ga", 0.25, 0.0, 0.169], ["Ga", 0.0, 0.75, 0.169], ["Ga", 0.25, 0.5, 0.169], ["Ga", 0.5, 0.25, 0.169], ["Ga", 0.75, 0.0, 0.169], ["Ga", 0.5, 0.75, 0.169], ["Ga", 0.75, 0.5, 0.169], ["P", 0.125, 0.125, 0.1267], ["P", 0.375, 0.375, 0.1267], ["P", 0.125, 0.625, 0.1267], ["P", 0.375, 0.875, 0.1267], ["P", 0.625, 0.125, 0.1267], ["P", 0.875, 0.375, 0.1267], ["P", 0.625, 0.625, 0.1267], ["P", 0.875, 0.875, 0.1267], ["Ga", 0.0067, 0.9912, 0.0849], ["Ga", 0.2554, 0.2487, 0.0848], ["Ga", 0.0023, 0.495, 0.0843], ["Ga", 0.2538, 0.7456, 0.0825], ["Ga", 0.5035, 0.9984, 0.0867], ["Ga", 0.7587, 0.2494, 0.0813], ["Ga", 0.5011, 0.4956, 0.0813], ["Ga", 0.7546, 0.7482, 0.0863], ["P", 0.133, 0.3721, 0.0415], ["P", 0.3915, 0.132, 0.0448], ["P", 0.1281, 0.8697, 0.0371], ["P", 0.3832, 0.6282, 0.0362], ["P", 0.6308, 0.3751, 0.0354], ["P", 0.8968, 0.1184, 0.0423], ["P", 0.634, 0.8776, 0.0471], ["P", 0.8797, 0.6255, 0.0435], ["Ga", 0.0372, 0.2296, 0.9973], ["Ga", 0.2985, 0.9758, 0.0099], ["Ga", 0.0101, 0.7259, 0.9959], ["Ga", 0.2232, 0.5255, 0.0012], ["Ga", 0.5266, 0.2249, 0.9926], ["Ga", 0.7467, 0.0132, 0.0055], ["Ga", 0.5187, 0.7686, 0.9982], ["Ga", 0.7249, 0.5447, 0.0013], ["Si", 0.5308, 0.0664, 0.7142], ["N", 0.4713, 0.6764, 0.7725], ["Si", 0.0746, 0.1377, 0.9144], ["Si", 0.6436, 0.3271, 0.8691], ["N", 0.7771, 0.0059, 0.8813], ["Si", 0.608, 0.1821, 0.7898], ["O", 0.0447, 0.1824, 0.6696], ["N", 0.7528, 0.8938, 0.5506], ["Si", 0.5072, 0.119, 0.4866], ["N", 0.6272, 0.6274, 0.6949], ["Si", 0.9718, 0.1871, 0.7126], ["N", 0.2669, 0.3029, 0.6905], ["N", 0.6471, 0.1496, 0.5559], ["N", 0.4959, 0.9414, 0.6803], ["O", 0.6953, 0.44, 0.8415], ["O", 0.5555, 0.523, 0.5585], ["Si", 0.0244, 0.1878, 0.6191], ["Si", 0.632, 0.9928, 0.5508], ["N", 0.0917, 0.9079, 0.8015], ["Si", 0.4188, 0.956, 0.9297], ["N", 0.061, 0.0435, 0.5993], ["N", 0.6103, 0.8647, 0.8173], ["N", 0.2683, 0.6247, 0.592], ["Si", 0.222, 0.8409, 0.7759], ["Si", 0.7677, 0.7966, 0.5932], ["N", 0.696, 0.8314, 0.6409], ["N", 0.2568, 0.3475, 0.8975], ["N", 0.42, 0.2012, 0.6291], ["Si", 0.8871, 0.3721, 0.5138], ["Si", 0.019, 0.6274, 0.4964], ["Si", 0.7058, 0.2842, 0.7186], ["O", 0.5983, 0.1196, 0.4455], ["Si", 0.9941, 0.3293, 0.7921], ["N", 0.6552, 0.6764, 0.9715], ["N", 0.8279, 0.9727, 0.7983], ["Si", 0.5416, 0.8705, 0.6354], ["Si", 0.3369, 0.5721, 0.7827], ["N", 0.9145, 0.7164, 0.9421], ["Si", 0.463, 0.8055, 0.8073], ["N", 0.6919, 0.8038, 0.7391], ["N", 0.098, 0.6071, 0.5409], ["Si", 0.7583, 0.7501, 0.9408], ["N", 0.3819, 0.0629, 0.7279], ["Si", 0.3352, 0.4503, 0.6949], ["N", 0.5569, 0.9528, 0.9029], ["O", 0.4695, 0.7226, 0.5209], ["N", 0.1657, 0.2551, 0.6062], ["N", 0.7902, 0.2689, 0.487], ["O", 0.3348, 0.8408, 0.9152], ["Si", 0.1574, 0.3197, 0.5564], ["O", 0.7147, 0.7608, 0.891], ["N", 0.3587, 0.3592, 0.4457], ["Si", 0.3193, 0.7285, 0.883], ["N", 0.3631, 0.0912, 0.4695], ["N", 0.8923, 0.4326, 0.7926], ["N", 0.1335, 0.842, 0.5799], ["N", 0.3378, 0.6033, 0.678], ["Si", 0.2655, 0.2016, 0.647], ["O", 0.981, 0.874, 0.8783], ["O", 0.8873, 0.2715, 0.9741], ["N", 0.2187, 0.884, 0.726], ["N", 0.1095, 0.331, 0.8291], ["Si", 0.5204, 0.2883, 0.6596], ["Si", 0.1511, 0.926, 0.6282], ["O", 0.9754, 0.0418, 0.9342], ["Si", 0.495, 0.594, 0.6648], ["Si", 0.2172, 0.1209, 0.488], ["Si", 0.9669, 0.7445, 0.6501], ["N", 0.1383, 0.0679, 0.8689], ["N", 0.2291, 0.1661, 0.784], ["Si", 0.4844, 0.5734, 0.5172], ["Si", 0.8935, 0.9366, 0.9126], ["N", 0.5392, 0.9731, 0.5087], ["O", 0.3674, 0.0968, 0.9227], ["N", 0.6441, 0.2503, 0.6293], ["Si", 0.8745, 0.3301, 0.9289], ["O", 0.6978, 0.5648, 0.7724], ["Si", 0.5572, 0.1449, 0.6023], ["Si", 0.9762, 0.0054, 0.7829], ["N", 0.2501, 0.2529, 0.5182], ["N", 0.6694, 0.7792, 0.4759], ["N", 0.351, 0.4895, 0.5195], ["Si", 0.3271, 0.7005, 0.6344], ["Si", 0.614, 0.6627, 0.75], ["Si", 0.7709, 0.7664, 0.5164], ["O", 0.4335, 0.7428, 0.8514], ["Si", 0.1077, 0.3791, 0.8798], ["O", 0.8803, 0.4794, 0.9384], ["N", 0.1313, 0.0106, 0.509], ["O", 0.9101, 0.7343, 0.4986], ["N", 0.054, 0.2929, 0.7439], ["Si", 0.673, 0.2801, 0.5254], ["N", 0.4854, 0.7175, 0.6307], ["Si", 0.6731, 0.0259, 0.9284], ["Si", 0.5125, 0.8273, 0.4872], ["N", 0.6307, 0.052, 0.7566], ["Si", 0.7243, 0.7633, 0.6877], ["N", 0.2193, 0.0464, 0.6658], ["N", 0.9661, 0.1455, 0.8127], ["Si", 0.6999, 0.53, 0.571], ["Si", 0.8135, 0.0935, 0.8348], ["Si", 0.1052, 0.9636, 0.7022], ["Si", 0.7546, 0.5428, 0.6701], ["Si", 0.3709, 0.3416, 0.4987], ["Si", 0.6512, 0.8788, 0.8682], ["Si", 0.9954, 0.578, 0.9319], ["N", 0.6443, 0.1141, 0.9694], ["O", 0.941, 0.4935, 0.4852], ["O", 0.0136, 0.3214, 0.5366], ["N", 0.4326, 0.915, 0.9806], ["N", 0.4029, 0.8331, 0.4486], ["Si", 0.3576, 0.0732, 0.7789], ["Si", 0.1304, 0.1716, 0.8263], ["Si", 0.7435, 0.4375, 0.7943], ["N", 0.6865, 0.1871, 0.8366], ["Si", 0.1256, 0.6893, 0.5848], ["O", 0.907, 0.7904, 0.6066], ["Si", 0.3745, 0.4479, 0.8756], ["N", 0.0377, 0.8761, 0.6655], ["Si", 0.3339, 0.9474, 0.69], ["N", 0.4801, 0.4355, 0.6698], ["N", 0.821, 0.1914, 0.6992], ["N", 0.1646, 0.1743, 0.9565], ["Si", 0.0973, 0.971, 0.5552], ["N", 0.3521, 0.9161, 0.7971], ["N", 0.1043, 0.5991, 0.9696], ["N", 0.2845, 0.8472, 0.6441], ["N", 0.7485, 0.6724, 0.5589], ["N", 0.8935, 0.2579, 0.6117], ["N", 0.8527, 0.6706, 0.679], ["O", 0.0634, 0.6478, 0.6298], ["N", 0.7771, 0.9121, 0.9513], ["N", 0.1151, 0.6441, 0.4542], ["N", 0.5667, 0.2158, 0.7036], ["O", 0.7127, 0.5348, 0.6218], ["O", 0.0605, 0.5197, 0.8899], ["N", 0.5017, 0.3653, 0.882], ["Si", 0.6958, 0.9216, 0.7752], ["N", 0.0062, 0.0415, 0.7332], ["N", 0.5172, 0.2722, 0.5068], ["O", 0.1912, 0.7823, 0.8627], ["Si", 0.216, 0.299, 0.7437], ["O", 0.7431, 0.3024, 0.9072], ["N", 0.6696, 0.3161, 0.7683], ["Si", 0.792, 0.2705, 0.6484], ["N", 0.7592, 0.4062, 0.5455], ["O", 0.5468, 0.538, 0.4731], ["Si", 0.1093, 0.9062, 0.8548], ["O", 0.3945, 0.2992, 0.9671], ["N", 0.1395, 0.1623, 0.4433], ["O", 0.4637, 0.1607, 0.8007], ["O", 0.335, 0.5871, 0.8994], ["Si", 0.302, 0.2335, 0.935], ["O", 0.2386, 0.6903, 0.7835], ["N", 0.7581, 0.3979, 0.6847], ["O", 0.3473, 0.5007, 0.8272], ["N", 0.002, 0.2769, 0.9017], ["N", 0.5503, 0.9845, 0.5976], ["Si", 0.234, 0.5189, 0.5537], ["N", 0.2994, 0.4494, 0.7482]]}, "definitions": "The barrier for holes is the channel's valence edge less the insulator's, and that for electrons is the insulator's conduction edge less the channel's. By our own rule, the glass's valence edge passes over one filled level for every 20 anions, which in oxides usually puts it 0.2 to 0.7 eV under the highest, and with nitrogen can put it further. Its conduction edge passes over up to as many empty levels that are spread over fewer than ten atoms.", "run_times": ["r²SCAN and HSE06 on the channel's crystal in our DFT code (8 atoms): 15 s on 16 vCPUs (AMD EPYC).", "melt, quench and vibrations of the glass with PET-MAD, 6 runs (129 atoms): 2,822 to 3,154 s each on 4 vCPUs (AMD EPYC).", "r²SCAN relaxation of the glass in our DFT code, 5 runs (129 atoms): 83 to 142 s each on 16 vCPUs (AMD EPYC, Intel Xeon).", "levels of the glass in our DFT code, once with HSE06 and twice with dielectric-dependent PBE0, 5 runs (129 atoms): 141 to 441 s each on 16 vCPUs (AMD EPYC, Intel Xeon).", "r²SCAN relaxation of the glass in our DFT code, with no result: 363 s on 16 vCPUs (Intel Xeon).", "melt and quench of the insulator on the channel with PET-MAD, 10 runs (248 atoms): 1,281 to 1,720 s each on 16 vCPUs (AMD EPYC).", "r²SCAN relaxation of the stack in our DFT code, 10 runs (248 atoms): 133 to 294 s each on 16 vCPUs (AMD EPYC, Intel Xeon)."]}